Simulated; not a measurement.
{"formula": "BaSb2F12", "space_group": "P-1", "property": "point defect", "of": {"defect": "interstitial Sb"}, "method": {"name": "r²SCAN+rVV10 supercell at one k-point, searched from several starting structures in PBEsol, corrected for its size, and set against HSE06's band edges", "program": "VASP 6.6.1, with our DFT code for the band edges and the permittivity, and pydefect 0.10.1 for the correction", "known_error": "This sort of defect wasn't checked systematically, but donors' levels deeper than 0.1 eV were 0.4 eV from measured ones on average, and anion vacancies' 0.6 eV; formation energies were 0.5 eV off for Schottky and Frenkel pairs, nearly all in halides, and a like calculation of neutral oxygen vacancies was 0.8 eV off."}, "notes": ["Charges from +5 to −1 were calculated, in a supercell of 60 atoms whose images lie 9.8 Å apart. There, at one mean-value k-point, away from Γ, VASP relaxed 25 defect structures with PBEsol, and then, with r²SCAN+rVV10, the best at each charge that the defect held. A relaxation stops, often at its first step in the second functional, once it is predicted to gain under 4 meV more in the first or 8 meV in the second, and that gain is counted. One that runs out of steps may have up to 50 meV left. The size correction (after Kumagai and Oba) uses a static permittivity of 5.1 to 6.2 by axis.", "Each charge's spin was chosen at a k-point that splits degenerate levels, and in PBEsol unless another came close there, so a higher one may be the true one. Only its likeliest places were calculated, so a lower one may have been missed. Only the nearest neighbours are listed, so longer bonds may be left out.", "The remaining notes are on the crystal's structure and ground state.", "The gap of a halide in r²SCAN+rVV10 is typically 25 to 35% too narrow, by our tests."], "caution": "Some of these results are doubtful; see the notes after them.", "values": {"stable_charges": null, "transition_levels": null, "formation_energy_with_fermi_level_at_valence_band_top_eV": null, "formation_energy_with_fermi_level_in_mid_gap_eV": null}, "structure": {"cell": {"a": 4.916, "b": 4.924, "c": 8.864, "alpha": 101.96, "beta": 91.98, "gamma": 96.94}, "sites": [["Ba", "1a", 0, 0, 0], ["Sb", "2i", 0.4023, 0.3105, 0.7181], ["F", "2i", 0.1253, 0.4637, 0.8501], ["F", "2i", 0.1724, 0.9657, 0.7027], ["F", "2i", 0.2405, 0.4017, 0.547], ["F", "2i", 0.3116, 0.8524, 0.3812], ["F", "2i", 0.3781, 0.336, 0.2176], ["F", "2i", 0.4593, 0.7797, 0.092]], "relaxed_in": "r²SCAN+rVV10", "starting_structure": "a calculated one from the Materials Project"}, "ground_state": {"method": "r²SCAN+rVV10", "program": "our DFT code", "energy_above_hull_meV_per_atom": 0, "magnetic_order": "none"}, "notes_on_the_results": {"notes": ["The band edges are HSE06's, by our DFT code, 7.4 eV apart. Aligned by the mean electrostatic potential, HSE06's valence-band top lies 1.13 eV below r²SCAN+rVV10's, and its conduction-band bottom 0.51 eV above r²SCAN+rVV10's, whose gap is 5.75 eV with the supercell's settings. These values leave out spin–orbit coupling, which hardly changes the ground state's gap. Unless it is said below, a deep level stays put while those edges move, so its depth changes by that edge's shift.", "The defect's levels aren't settled, since at a charge of +5, +1 and −1 the whole cell rearranged. Started from the same rearrangement, the perfect supercell gains nothing that matters in PBEsol, so the rearrangement is the defect's own, and reaches too far for this cell.", "The study goes on without counting those runs of the defect, so none of the numbers below is settled. That leaves no calculated state at a charge of +5, though one there may be stable. It may lie far lower, so any formation energy below may be far too high, and any charge beyond those that were calculated is a guess. As the Fermi level rises through the gap, the defect's charge goes from +4 to +3, then +2, then +1, then 0, then −1. (+4/+3) lies 0.16 eV above the valence-band top and 7.22 eV below the conduction-band bottom. (+3/+2) lies 3.77 eV above the valence-band top and 3.62 eV below the conduction-band bottom. (+2/+1) lies 4.66 eV above the valence-band top and 2.72 eV below the conduction-band bottom. (+1/0) lies 4.80 eV above the valence-band top and 2.59 eV below the conduction-band bottom. (0/−1) lies 5.27 eV above the valence-band top and 2.12 eV below the conduction-band bottom.", "At a charge of +3, it has 8 F at 2.19 to 2.64 Å. At a charge of +2, with one unpaired electron and 54% of the atoms' spin on one Sb and one F, it has 6 F at 2.01 to 2.39 Å, and 3 F atoms have moved 0.6 to 0.7 Å off their sites. At a charge of +4, with one unpaired electron and 39% of the atoms' spin on one Sb, it has 8 F at 2.04 to 2.30 Å, and 4 F atoms have moved 0.6 to 0.7 Å towards it. At a charge of +1, it has 1 F at 1.87 Å, and one F atom has moved 1.5 Å off its site. At a charge of 0, with one unpaired electron and 56% of the atoms' spin on one Sb and one F, it has 3 F at 1.93 to 2.24 Å, and one F atom has moved 1.2 Å off its site.", "Formation energy, not settled: 2.02 eV with the Fermi level in mid-gap (−9.22 eV at the valence-band top and 2.05 eV at the conduction-band bottom), under the conditions of growth that favour the defect most, with a chemical potential, counted from the element at 0 K, of −1.99 eV for Sb, in equilibrium with solid BaSbF₇ (structure by analogy) and solid SbF₃ from the Materials Project. Under the conditions that favour it least, it costs 7.96 eV more. Where the energy is below zero, the defect would form until it had moved the Fermi level.", "At a charge of +2 the defect can capture a hole from the valence-band top, which frees 3.77 eV. Its luminescence isn't settled, since its levels aren't, so these numbers are only for information. The atoms then move, by 5.3 amu^½ Å in mass-weighted distance, and give 1.99 eV to phonons, so the emission peaks at 1.78 eV. Of that relaxation, 0.29 eV is the correction for the cell's size, mostly for the ions' polarisation beyond it. The motion and its forces are only those within the cell. By the forces that set off that motion, the phonons' mean energy is 47 meV, and so the Huang–Rhys factor is 42. That makes the band 0.72 eV wide at half its height in the cold, and 0.85 eV at 300 K. The two states' parabolas cross 0.40 eV up, which is the classical barrier to capture without light. Any error in HSE06's gap passes into these energies.", "At a charge of +5, +1 and −1 at least one starting structure didn't settle, or rearranged the whole cell, and is left out. That near the valence-band top, and at so high a charge, (+4/+3) may not lie in the gap at all, given the error of the correction for the cell's size.", "These further numbers aren't settled. States at a charge of +5, +1 and −1 aren't counted, since the whole cell rearranged. If they are counted, then by r²SCAN+rVV10's own states, at +5, +4, +3, +2, +1, 0 and −1, (+5/+3) lies 1.48 eV above the valence-band top, (+3/+1) lies 3.23 eV above the valence-band top and (+1/−1) lies 1.55 eV below the conduction-band bottom. The formation energy in mid-gap is then 1.09 eV, under the conditions of growth that favour the defect most.", "The remaining notes are on the crystal's structure and ground state.", "The crystal's relaxation began in space group P1 with 15 atoms in the primitive cell, and ended within 0.03 Å of the higher symmetry of space group P-1."]}, "run_times": {"this_property": ["Our DFT code, r²SCAN single point (15 atoms, 48 k-points): 14 s on 4 vCPUs (AMD EPYC).", "Our DFT code, r²SCAN single point (15 atoms, 192 k-points): 14 s on 16 vCPUs (AMD EPYC).", "Our DFT code, r²SCAN single point with band energies, 2 runs (15 atoms): 9 s (96 k-points, bands at 4 k-points) and 17 s (48 k-points, bands at 184 k-points) on 16 vCPUs (AMD EPYC).", "Our DFT code, r²SCAN single point with band energies (15 atoms, 48 k-points, bands at 37 k-points): 22 s on 4 vCPUs (AMD EPYC).", "Our DFT code, HSE06 single point with band energies (15 atoms, 24 k-points, bands at 3 k-points): 69 s on 16 vCPUs (AMD EPYC).", "Our DFT code, r²SCAN DFPT Γ-point phonons, permittivity and Born charges with their ground state (15 atoms, 48 k-points, further k-points of its own for the field's response): 32 s on 16 vCPUs (AMD EPYC).", "pydefect, finite-size charge corrections, 35 runs: 2 to 3 s each on 4 vCPUs, summing to 92 s.", "Its runs, timed or not, include those on the perfect crystal, and any on an element, but not those behind its hull of competing phases."]}}